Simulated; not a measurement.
{"formula": "Cu2CdSnSeS3", "space_group": "Cm", "property": "phonon spectrum", "method": {"name": "harmonic phonons by finite displacements in r²SCAN", "program": "The DFT code for the forces and phonopy 4.13 for the dynamical matrices, with our own scripts for the force constants, their interpolation and the sums", "known_error": "In our tests of r²SCAN on insulators without moments, the highest optical frequency at Γ, without any longitudinal shift, was typically 1.3% from the measured one (91 crystals) and the entropy at 298 K 1.2% (62), with nine in ten within about 6 and 4%, but one soft polar mode was 30% too low. Those tests had phonopy's usual interpolation, and not this one, which hasn't been tested against measurement. It's least sure for the softest sound waves, which it can make too stiff or too soft, and so for the displacements, above all in layers, chains or molecules."}, "notes": ["The force constants are from frozen waves at 6 distinct wavevectors, on a superlattice that is at least 11 Å across.", "The sums over the modes are given whether or not the crystal survives to each temperature, and leave out anharmonicity and thermal expansion.", "An instability between the calculated wavevectors could be missed, as could a weak one to a uniform strain.", "The Debye temperature is that of a Debye spectrum with the same mean frequency, and can lie far from the usual one, which rests on the sound waves.", "Wavevectors q are in the reciprocal axes of the conventional cell. After ≡ comes the shortest equivalent one.", "The values leave out spin–orbit coupling.", "The remaining notes are on the crystal's structure and ground state.", "r²SCAN puts Cu's and Ag's filled d levels too high, so such a compound's gap is typically 0.6 to 1.1 eV too narrow, and can close."], "caution": "Some of these results are doubtful; see the notes after them.", "values": {"has_imaginary_modes": false, "highest_frequency_cm-1": 343, "optical_frequencies_at_gamma_cm-1": [56, 58, 72, 72, 87, 91, 127, 142, 143, 163, 182, 221, 237, 246, 264, 265, 275, 275, 312, 319, 334], "frequencies_at_zone_boundary_cm-1": {"q = (1, 0, 1/2)": [43, 49, 49, 53, 56, 60, 77, 81, 121, 132, 134, 139, 166, 181, 219, 238, 242, 268, 270, 271, 278, 313, 318, 338], "q = (0, 0, 1/2)": [44, 48, 56, 59, 62, 63, 76, 81, 108, 110, 143, 146, 166, 181, 216, 244, 253, 256, 267, 277, 278, 315, 319, 342], "q = (1, 0, 0) ≡ (0, 1, 0)": [45, 48, 49, 52, 57, 59, 77, 81, 122, 127, 134, 140, 165, 178, 223, 243, 251, 260, 260, 273, 285, 314, 316, 343], "q = (1/2, 1/2, 1/2)": [50, 52, 63, 67, 69, 77, 83, 84, 114, 116, 126, 138, 167, 180, 221, 248, 253, 260, 266, 270, 276, 312, 331, 337], "q = (1/2, 1/2, 0)": [50, 53, 63, 67, 69, 77, 83, 86, 112, 114, 130, 137, 167, 181, 218, 248, 258, 262, 263, 269, 279, 310, 332, 334]}, "dispersion_cm-1": {"(ζ, 0, 0)": {"ζ = 0": [0, 0, 0, 56, 58, 72, 72, 87, 91, 127, 142, 143, 163, 182, 221, 237, 246, 264, 265, 275, 275, 312, 319, 334], "ζ = 1/4*": [25, 29, 55, 56, 63, 70, 73, 86, 90, 128, 140, 142, 165, 182, 218, 245, 248, 264, 267, 272, 274, 314, 319, 335], "ζ = 1/2*": [39, 46, 56, 61, 67, 73, 83, 84, 100, 128, 135, 139, 167, 180, 217, 249, 258, 259, 267, 269, 275, 317, 318, 338], "ζ = 3/4*": [43, 50, 53, 59, 63, 67, 77, 77, 120, 130, 130, 139, 166, 179, 220, 246, 251, 261, 262, 274, 279, 316, 317, 341], "ζ = 1": [45, 48, 49, 52, 57, 59, 77, 81, 122, 127, 134, 140, 165, 178, 223, 243, 251, 260, 260, 273, 285, 314, 316, 343]}, "(0, ζ, 0)": {"ζ = 0": [0, 0, 0, 56, 58, 72, 72, 87, 91, 127, 142, 143, 163, 182, 221, 237, 246, 264, 265, 275, 275, 312, 319, 334], "ζ = 1/4*": [20, 25, 46, 58, 61, 70, 75, 86, 90, 126, 140, 142, 165, 182, 221, 238, 249, 261, 267, 274, 279, 308, 325, 333], "ζ = 1/2*": [35, 47, 56, 59, 66, 78, 79, 85, 87, 125, 137, 141, 167, 180, 222, 241, 251, 259, 266, 275, 282, 306, 329, 334], "ζ = 3/4*": [45, 53, 56, 57, 58, 65, 71, 84, 112, 125, 136, 141, 166, 179, 223, 243, 251, 259, 262, 274, 284, 309, 322, 340], "ζ = 1": [45, 48, 49, 52, 57, 59, 77, 81, 122, 127, 134, 140, 165, 178, 223, 243, 251, 260, 260, 273, 285, 314, 316, 343]}, "(0, 0, ζ)": {"ζ = 0": [0, 0, 0, 56, 58, 72, 72, 87, 91, 127, 142, 143, 163, 182, 221, 237, 246, 264, 265, 275, 275, 312, 319, 334], "ζ = 1/8*": [17, 18, 32, 57, 58, 70, 71, 86, 90, 128, 142, 144, 164, 182, 220, 239, 247, 264, 265, 275, 276, 313, 319, 335], "ζ = 1/4*": [32, 33, 56, 57, 61, 68, 70, 83, 86, 127, 144, 144, 165, 181, 218, 241, 249, 262, 266, 276, 277, 315, 319, 337], "ζ = 3/8*": [41, 44, 57, 58, 63, 65, 77, 83, 90, 122, 143, 146, 165, 181, 217, 243, 251, 258, 267, 276, 278, 315, 319, 341], "ζ = 1/2": [44, 48, 56, 59, 62, 63, 76, 81, 108, 110, 143, 146, 166, 181, 216, 244, 253, 256, 267, 277, 278, 315, 319, 342]}}, "density_of_states": {"bin_width_cm-1": 20, "percent_of_modes": [0, 1, 13, 14, 7, 3, 10, 2, 5, 3, 3, 2, 10, 14, 1, 5, 7, 0]}, "mean_frequency_cm-1": 172, "mean_frequency_by_element_cm-1": {"Cu": 109, "Cd": 97, "Sn": 140, "Se": 153, "S": 256}, "debye_temperature_of_the_mean_frequency_K": 330, "widest_gap_cm-1": 34, "branch_groups": [{"branches": 12, "range_cm-1": [0, 146], "kinetic_energy_percent": {"Cu": 43, "Cd": 21, "Sn": 18}}, {"branches": 1, "range_cm-1": [163, 167], "kinetic_energy_percent": {"Se": 67, "Cu": 31}}, {"branches": 1, "range_cm-1": [178, 182], "kinetic_energy_percent": {"Se": 70, "Cd": 24}}, {"branches": 1, "range_cm-1": [216, 223], "kinetic_energy_percent": {"Se": 57, "Sn": 28, "S": 12}}, {"branches": 6, "range_cm-1": [237, 285], "kinetic_energy_percent": {"S": 86}}, {"branches": 3, "range_cm-1": [306, 343], "kinetic_energy_percent": {"S": 85, "Sn": 14}}], "zero_point_energy_meV_per_atom": 32.0, "vibrational_free_energy_meV_per_atom": {"50 K": 31, "100 K": 26, "200 K": 5, "298 K": -27, "600 K": -167, "1000 K": -412}, "vibrational_entropy_J_per_K_mol_atoms": {"50 K": 5.3, "100 K": 13.6, "200 K": 26.6, "298 K": 35.5, "600 K": 52.3, "1000 K": 64.9}, "isochoric_heat_capacity_J_per_K_mol_atoms": {"50 K": 8.5, "100 K": 15.5, "200 K": 21.4, "298 K": 23.2, "600 K": 24.5, "1000 K": 24.8}, "isochoric_specific_heat_at_298_K_J_per_g_K": 0.348, "mean_on_site_force_constant_N_per_m": {"Cu": 55, "Cd": 90, "Sn": 196, "Se": 127, "S": 134}, "rms_displacement_along_one_axis_at_298_K_Å": {"Cu": 0.136, "Cd": 0.125, "Sn": 0.097, "Se": 0.105, "S": 0.104}, "rms_displacement_along_one_axis_at_0_K_Å": {"Cu": 0.055, "Cd": 0.046, "Sn": 0.039, "Se": 0.043, "S": 0.052}, "rms_displacement_by_axis_at_298_K_Å": {"Cu": {"a": 0.132, "b": 0.137, "c": 0.136}, "Cd": {"a": 0.122, "b": 0.122, "c": 0.127}, "Sn": {"a": 0.098, "b": 0.099, "c": 0.095}, "Se": {"a": 0.102, "b": 0.11, "c": 0.107}, "S": {"a": 0.105, "b": 0.105, "c": 0.101}}}, "structure": {"cell": {"a": 7.983, "b": 7.986, "c": 6.79, "beta": 125.66}, "sites": [["Cu", "4b", 0, 0.2354, 0], ["Cd", "2a", 0.4931, 0, 0.4782], ["Sn", "2a", 0.9869, 0, 0.4844], ["Se", "2a", 0.3792, 0, 0.773], ["S", "2a", 0.8859, 0, 0.7622], ["S", "4b", 0.3524, 0.2596, 0.2079]], "relaxed_in": "r²SCAN", "starting_structure": "a calculated one from the Open Quantum Materials Database"}, "ground_state": {"method": "r²SCAN", "program": "dft", "energy_above_hull_meV_per_atom": 17, "magnetic_order": "none"}, "notes_on_the_results": {"notes": ["For the interpolation, each force constant is shared among its pair's periodic images, with weights that fall as the seventh power of their distance, and the shares are then adjusted to meet Born and Huang's conditions of rotational invariance and zero stress. That leaves the modes at the superlattice's own wavevectors as they were calculated.", "With so small a gap the electrons are smeared by 0.15 eV, as a metal's are, which can put some of them across it.", "The band gap in r²SCAN is too small for Born charges, so the LO–TO splitting is left out near Γ, and the top of each band of modes may be too low. So may the highest frequency, and any gap between the bands may be too wide or not be real.", "The zone's boundary is listed only where a wave doubles the cell. The softest mode there has 47% of its kinetic energy on Cd, 24% on Sn and 22% on Se, and moves the atoms mostly along a. Cd moves furthest.", "The dispersion's lines are in the reciprocal axes of the conventional cell, and run from Γ up to the wave that doubles the primitive cell. A point with * is interpolated, which is least sure for the lowest branches, and can make a real mode imaginary, or an imaginary one real. Without the LO–TO splitting, its longitudinal modes may be too low at ζ = 0, and any interpolated point is less sure."]}, "run_times": {"this_property": ["r²SCAN single point, 121 runs: from 26 s (8 atoms, 600 k-points) to 2.2 min (16 atoms, 300 k-points) on 16 vCPUs, summing to 2.1 h.", "phonopy, phonon spectrum and thermal properties from given force constants (8 atoms): 2 s on 4 vCPUs (AMD EPYC).", "phonopy, phonon spectrum and thermal properties from given force constants (8 atoms): 2 s on 1 vCPU (Intel Xeon).", "phonopy, phonon density of states from given force constants (8 atoms): 1 s on 1 vCPU (Intel Xeon).", "phonopy, phonon dispersion from given force constants (8 atoms): 1 s on 1 vCPU (Intel Xeon).", "Together these used 33 vCPU-hours."]}}